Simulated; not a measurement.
{"step": "CH3CH(CH3)NC(CH3)NC(CH2)CH3* → CH3CH(CH3)NC(CH3)NC(CH)CH3* + H*", "face": "CoSi(100)", "about": "Part of a network of reactions for the thermal atomic layer deposition of CoSi on itself. The slab was cut from the crystal at rev-vdW-DF2's lattice (a = 4.419 Å), and is 7.5 Å thick, with its lowest 50% of atoms held and Co and Si outermost. In rev-vdW-DF2 it had the lowest surface energy, by only 1 to 3%, of 29 endings of 6 low-index faces that aren't polar, each in its smallest cell, at chemical potentials midway between those of the film's equilibria with its two neighbouring solids. In rev-vdW-DF2's tests of this slab with Cl, CO and an adatom, a finer k-mesh than the energies' moved an energy of adsorption by up to 0.008 eV (0.5%), a wider cell (where the site was the same) by 0.005 eV (0.3%), and more held layers by 0.01 eV (0.7%), where the percentages are of those energies' mean size. The clean slab has no moment in rev-vdW-DF2, but r²SCAN+rVV10 has a magnetic state that is 20 meV an atom lower, which isn't used.", "method": "Plane-wave PAW DFT in our DFT code. rev-vdW-DF2 made the structures and vibrations, from starts that learned potentials proposed, and r²SCAN+rVV10, optB88-vdW and RPBE are single points on those structures. optB88-vdW is close kin to rev-vdW-DF2, so their agreement shows little, and RPBE has no dispersion, so it binds large fragments too weakly. A star marks what is adsorbed. Each fragment is alone in its cell on a clean face, where a film that grows is crowded and rough. Energies are electronic, with no zero-point energy unless they say so. The slab is Co64Si64, with its lowest 64 atoms held, in a cell of 1.56 nm² by 25 Å, with a dipole correction. Its k-mesh is 2×2 shifted for structures and 2×2 shifted for energies, which are extrapolated from a Gaussian smearing of 0.2 eV. Each energy had a search for lower electronic states. rev-vdW-DF2's also tested for a magnet, and the other methods have spin only where it found one. Wavenumbers are with the slab held still, so by the reduced mass the stretch of a bond to one of its atoms is too low, by up to about half where that atom is much the lighter. Reactants and products are each at their lowest found, and apart, from runs that aren't among those timed here. Atoms count as bonded within 1.22 times the sum of their covalent radii plus 0.1 Å, and hollows of different stacking aren't told apart.", "search": "The learned potential PET-MAD began 18 scans and 40 guesses with the bonds half made, and refined the lowest, which it also tried at 24 other places. Another learned potential climbed from 32 copies of the lowest tops. DFT tried 3 of the lowest paths, and a lower one may exist. Moves between sites and conformers are taken to be faster than the step. One calculator jumped between all these structures, which is the likely cause of any warning on its trajectory's energy.", "known_errors": ["Against 15 barriers of small molecules on Ru, Rh, Ir and NiAl, derived from measurements (three are those of functionals that match molecular beams, one of them RPBE), the mean absolute error was 0.41 eV (46% of the mean size) in rev-vdW-DF2, 0.50 (55%) in r²SCAN+rVV10, 0.35 (39%) in optB88-vdW and 0.16 (18%) in RPBE. On average rev-vdW-DF2 put the 7 from the gas 0.56 eV (77%) too low, the 5 splittings on the surface 0.29 eV (31%) too low and the 3 recombinations 0.28 eV (22%) too high. In rev-vdW-DF2, 29 differences between them of over 0.2 eV (0.87 on average) were 58% off, and 86% had the right sign. So rev-vdW-DF2 missed our pass mark (0.2 eV and 25%, with differences under 50% off and 85% right in sign). RPBE met it. Trends between faces are barely tested. No measured case had a halogen, a precursor or a large ligand, or was on Mo or a silicide.", "A random 162 steps were searched again on PET-MAD alone, about three times as hard and from another seed. In rev-vdW-DF2 its top was over 0.1 eV lower (about 14% of a typical barrier) in 24, and that much higher in 11. Only 10 of the lower ones were converged saddles that lead to the products, and those were at most 0.5 eV lower.", "As a test of the program alone, VASP made r²SCAN+rVV10 single points on the same structures for 1099 steps of smaller fragments without spin. Its barriers differed from our DFT code's by a mean 0.004 eV (0.6% of their mean size), and by at most 0.03."], "outcome": "The top is a saddle that was converged on DFT's forces, with a negative curvature along its mode. DFT relaxations from its two sides gave the structures before and after it. Those could stop at 0.05 eV/Å, so either may be a shelf and no true minimum.", "top_above_the_reactants_eV": {"rev-vdW-DF2": 1.28, "r²SCAN+rVV10": 1.36, "optB88-vdW": 1.29, "RPBE": 1.24, "range": "0.12 eV, 9% of their mean size (0.08 eV without RPBE)"}, "reaction_energy_eV": {"rev-vdW-DF2": 1.05, "r²SCAN+rVV10": 1.06, "optB88-vdW": 1.15, "RPBE": 1.47, "range": "0.42 eV, 36% of their mean size (0.10 eV without RPBE)", "signs": "agree"}, "rates": {"about": "By transition-state theory, at kT/h over the highest in free energy of the top and the two sides, with no tunnelling, diffusion or count of equivalent paths. Where two fragments meet, a constant is per site, and is to be multiplied by both coverages. The adsorbate's atoms vibrate harmonically on a rigid slab, with imaginary modes and those under 50 cm⁻¹ raised to that, which understates the entropy of what is loosely bound.", "°C": [200, 300, 400], "forward": {"rev-vdW-DF2_zero_point_change_to_the_top_eV": -0.15, "rev-vdW-DF2_prefactor_over_the_top_at_300_°C_per_s": "3.3e+13", "log10_rate_constant_per_s": {"rev-vdW-DF2": [1.4, 3.6, 5.1], "r²SCAN+rVV10": [0.4, 2.8, 4.5], "optB88-vdW": [1.2, 3.4, 4.9], "RPBE": [-1.8, 0.7, 2.5], "range": [3.2, 2.9, 2.6], "range_without_RPBE": [1.0, 0.8, 0.6]}}, "backward": {"rev-vdW-DF2_zero_point_change_to_the_top_eV": 0.01, "rev-vdW-DF2_prefactor_over_the_top_at_300_°C_per_s": "1.9e+14", "log10_rate_constant_per_s": {"rev-vdW-DF2": [11.7, 12.3, 12.6], "r²SCAN+rVV10": [10.9, 11.6, 12.0], "optB88-vdW": [12.6, 13.0, 13.1], "RPBE": [13.0, 13.1, 13.1], "range": [2.1, 1.5, 1.1], "range_without_RPBE": [1.7, 1.4, 1.1]}}}, "in_rev-vdW-DF2": {"apart": {"CH3CH(CH3)NC(CH3)NC(CH2)CH3*": "C to 1 Co (×2); N to 1 Si; N to 1 Co", "CH3CH(CH3)NC(CH3)NC(CH)CH3*": "C to 1 Co and 1 Si; C to 1 Co; N to 1 Co and 1 Si; N to 1 Co", "H*": "H to 1 Co and 1 Si"}, "along_the_path": {"before": {"eV_against_the_top_on_the_structures_mesh": -1.27, "parting_C1–H3_Å": 1.09, "bonded": "C to 1 Co (×2); N to 1 Si; N to 1 Co"}, "top": {"eV_against_the_top_on_the_structures_mesh": 0.0, "parting_C1–H3_Å": 1.9, "bonded": "C to 1 Co; H to 1 Co; N to 1 Si; N to 1 Co"}, "after": {"eV_against_the_top_on_the_structures_mesh": -0.02, "parting_C1–H3_Å": 2.29, "bonded": "C to 1 Co and 1 Si; H to 1 Co; N to 1 Si; N to 1 Co"}}, "at_the_top": {"bonds_to_the_slab_Å": {"C1–Co(s)": [1.99], "H3–Co(s)": [1.49], "N9–Si(s)": [1.82], "N15–Co(s)": [1.94]}, "own_bonds_Å": {"C1–C4": 1.36, "C4–C5": 1.5, "C4–N9": 1.41, "N9–C10": 1.36, "C10–C11": 1.51, "C10–N15": 1.32, "N15–C16": 1.49, "C16–C18": 1.53, "C16–C22": 1.53}, "bader_charge_e": -1.02, "bader_charges_e": {"C1": -0.27, "C4": 0.32, "C5": 0.03, "N9": -1.44, "C10": 1.01, "C11": 0.02, "N15": -1.09, "C16": 0.32, "C18": 0.01, "C22": 0.02}, "work_function_eV": {"clean": 4.79, "with_it": 4.02}, "d_band_centre_of_the_bonded_atoms_when_clean_eV": -1.05, "largest_move_of_a_slab_atom_Å": 0.18, "wavenumbers_cm-1": "336i 29 58 75 95 111 122 144 165 183 206 218 230 234 260 303 342 373 404 426 435 450 527 543 585 637 721 789 807 858 892 899 930 986 999 1003 1016 1027 1106 1120 1141 1170 1286 1316 1338 1343 1350 1357 1360 1366 1413 1422 1427 1431 1432 1443 1448 1461 1489 1525 1938 2896 2933 2935 2948 2980 2982 2994 2999 2999 3012 3025 3029 3044 3094", "structure_Å": "C1 0.00 0.00 1.71; H2 -0.98 0.33 2.09; H3 1.20 1.45 1.40; C4 0.58 -1.00 2.43; C5 -0.15 -1.83 3.45; H6 0.48 -2.16 4.29; H7 -0.52 -2.74 2.95; H8 -1.01 -1.28 3.85; N9 1.81 -1.49 1.91; C10 2.96 -1.64 2.62; C11 2.99 -1.12 4.04; H12 3.42 -1.85 4.74; H13 1.99 -0.84 4.38; H14 3.61 -0.22 4.07; N15 4.03 -2.08 1.98; C16 5.33 -2.32 2.67; H17 6.01 -2.55 1.84; C18 5.97 -1.10 3.36; H19 7.05 -1.27 3.42; H20 5.60 -0.92 4.38; H21 5.82 -0.19 2.76; C22 5.29 -3.57 3.55; H23 6.31 -3.82 3.88; H24 4.66 -3.44 4.45; H25 4.89 -4.42 2.98; Co(s) 0.81 0.84 0.10; Si(s) 1.91 -1.35 0.10; Co(s) 4.03 -2.38 0.07"}}, "notes": ["Whatever has over nine atoms other than H is in a wider cell than the rest. Each energy is taken against its own cell's clean slab.", "In RPBE the top lies below the reactants or the products, so the barrier is only the rise to the higher of those."], "run_times": ["a search for a fragment's poses with the learned potential PET-MAD (153 atoms): 1,408 s on 16 vCPUs (AMD EPYC).", "a search for a step's saddles with the learned potential PET-MAD (153 atoms): 1,610 s on 16 vCPUs (AMD EPYC).", "rev-vdW-DF2 search for a saddle and its ends in our DFT code, with the learned potential PET-MAD choosing the steps (153 atoms): 1,758 s on 16 vCPUs (AMD EPYC).", "rev-vdW-DF2 relaxation of a slab in our DFT code (128 atoms): 64 s on 16 vCPUs (AMD EPYC).", "rev-vdW-DF2 single point on a slab in our DFT code, with a search for lower electronic states, 3 runs (128 to 153 atoms): 55 to 1,913 s each on 16 vCPUs (AMD EPYC).", "r²SCAN+rVV10 single point on a slab in our DFT code, with a search for lower electronic states, 2 runs (128 to 153 atoms): 196 to 221 s each on 16 vCPUs (AMD EPYC).", "optB88-vdW single point on a slab in our DFT code, with a search for lower electronic states, 2 runs (128 to 153 atoms): 51 to 63 s each on 16 vCPUs (AMD EPYC).", "RPBE single point on a slab in our DFT code, with a search for lower electronic states, 2 runs (128 to 153 atoms): 44 to 145 s each on 16 vCPUs (AMD EPYC, Intel Xeon).", "searches for saddles and their ends with a learned potential, and not DFT (153 atoms): 36 s on one shared H100.", "rev-vdW-DF2 force constants of an adsorbate by finite differences in our DFT code, 5 runs (153 atoms): 763 to 1,304 s each on 16 vCPUs (AMD EPYC, Intel Xeon)."]}